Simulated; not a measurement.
{"formula": "LiCaYBr6", "space_group": "P-31c", "property": "point defect", "of": {"defect": "Y on Ca's site"}, "method": {"name": "HSE06 supercell at one k-point, with the atoms held where r²SCAN+rVV10 left them after a search in PBEsol, and corrected for its size", "program": "VASP 6.6.1, with our DFT code for the band gap and the permittivities, and pydefect 0.10.1 for the correction"}, "notes": ["Charges from +1 to −1 were calculated, in a supercell of 54 atoms whose images lie 12.0 Å apart. There, at one mean-value k-point, away from Γ, VASP relaxed ten defect structures with PBEsol, and then, with r²SCAN+rVV10, the best at each charge that the defect held. A relaxation stops, often at its first step in the second functional, once it is predicted to gain under 4 meV more in the first or 8 meV in the second, and that gain is counted. One that runs out of steps may have up to 50 meV left. The size correction (after Kumagai and Oba) uses a static permittivity of 8.3 to 8.7 by axis.", "Only the nearest neighbours are listed, so longer bonds may be left out.", "The remaining notes are on the crystal's structure and ground state.", "The gap of a halide in r²SCAN+rVV10 is typically 25 to 35% too narrow, by our tests."], "caution": "Some of these results are doubtful; see the notes after them.", "values": {"host_band_gap_eV": 5.22, "stable_charges": [1, 0], "further_charges_may_be_stable": true, "transition_levels": [{"charges": "+1/0", "above_valence_band_eV": 4.53, "below_conduction_band_eV": 0.69}]}, "structure": {"cell": {"a": 6.932, "c": 12.756}, "sites": [["Li", "2c", "1/3", "2/3", 0.25], ["Ca", "2b", 0, 0, 0], ["Y", "2d", "2/3", "1/3", 0.25], ["Br", "12i", 0.0074, 0.3499, 0.127]], "relaxed_in": "r²SCAN+rVV10", "starting_structure": "a calculated one from the Alexandria database"}, "ground_state": {"method": "r²SCAN+rVV10", "program": "our DFT code", "energy_above_hull_meV_per_atom": 9, "magnetic_order": "none"}, "notes_on_the_results": {"notes": ["VASP then ran HSE06 on four of the defect's structures and on the perfect cell, with the atoms held. Those are the states that were stable in r²SCAN or might become so, and the hybrid hasn't tested any other charge. The valence-band top is the perfect cell's highest level, moved by r²SCAN's step from its k-point to the true top, and the gap of 5.2 eV is HSE06's by our DFT code.", "As the Fermi level rises through the gap, the defect's charge goes from +1 to 0. (+1/0) lies 4.53 eV above the valence-band top and 0.69 eV below the conduction-band bottom. No negative state was found to be stable in the gap (but no starting structure put a second electron into the first one's distortion).", "Counting from the valence-band top, the study from r²SCAN+rVV10's energies, in the same gap, has (+1/0) at 4.03 eV. That study's energy at a charge of 0 isn't plain r²SCAN's, whose self-interaction tends to spread a carrier. The trapped electron's energy is taken from its orbital, as calculated in the same structure without that carrier. Not all of that study's levels are settled.", "At a charge of +1, it has 6 Br at 2.80 Å, where Ca had 6 Br at 2.90 Å. At a charge of 0, with one unpaired electron and 86% of the atoms' spin on one Y, it has 6 Br at 2.90 Å, where Ca had 6 Br at 2.90 Å.", "With self-interaction taken out, the study in r²SCAN traps an electron 1.18 eV from the conduction-band bottom, at a charge of 0. Methods can differ by half an eV or more on such a carrier, even on one structure.", "HSE06 often makes so wide a gap too narrow, by a few tenths of an eV or, in the widest, by over 2 eV, so levels may lie further from one edge or both than is given, and one just inside the true gap may be missed."], "on_the_method": {"known_error": "This sort of defect wasn't checked systematically, but donors' levels deeper than 0.1 eV were 0.3 eV from measured ones on average, and anion vacancies' 0.5 eV."}}, "run_times": {"this_property": ["Our DFT code, r²SCAN single point, 2 runs (18 atoms): 13 s (32 k-points) and 17 s (75 k-points) on 4 vCPUs (Intel Xeon).", "Our DFT code, r²SCAN single point with band energies (18 atoms, 32 k-points, bands at 25 k-points): 7 s on 16 vCPUs (Intel Xeon).", "Our DFT code, r²SCAN single point with band energies, 2 runs (18 atoms): 18 s (48 k-points, bands at 4 k-points) and 19 s (32 k-points, bands at 9 k-points) on 4 vCPUs (Intel Xeon).", "Our DFT code, HSE06 single point (18 atoms, 12 k-points): 29 s on 16 vCPUs (Intel Xeon).", "Our DFT code, r²SCAN DFPT Γ-point phonons, permittivity and Born charges with their ground state (18 atoms, 32 k-points, further k-points of its own for the field's response): 39 s on 16 vCPUs (Intel Xeon).", "pydefect, finite-size charge corrections, 17 runs: 2 to 5 s each on 4 vCPUs, summing to 48 s.", "Its runs, timed or not, include those on the perfect crystal, and the semilocal search for the defect's structures."]}}